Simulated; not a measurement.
{"formula": "Ti5Co3", "space_group": "P6_3/mcm", "property": "magnetic ground state among collinear orders", "method": {"name": "r²SCAN", "program": "dft", "known_error": "On metals of V to Ni other than oxides and halides in our tests, it told rightly whether a magnet has a net moment or is an antiferromagnet in 82 of 96, made strong magnets' net moments 14% too large on average, and gave moments to 13 of 22 that have no magnetic order. Its competing phases and elements may have used any of our builds. Put on one zero, their energies agreed within 0.13 meV per atom in nine of ten, but about one magnetic run in fifty ended in another state."}, "notes": ["The moments are spins alone, and a site's is that within a sphere whose radius is about 0.4 of its atom's shortest bond.", "A label such as Ti1 counts that element's sites, in the structure's order.", "The polarisation is averaged over about 0.1 eV.", "Moments that are too large can reverse the polarisation's sign, as they do in iron.", "r²SCAN puts the magnetic metals Cr, Fe and Co too low in energy beside many of their compounds, so one that has been made can seem unstable, most of all where that element is among its competing phases.", "In our tests r²SCAN made most magnetic metals' net moments too large, a few by over half. A weak moment can be several times too large, and even a large one may not be real."], "caution": "Some of these results are doubtful; see the notes after them.", "structure": {"cell": {"a": 7.225, "c": 4.968}, "sites": [["Ti", "4d", "1/3", "2/3", 0], ["Ti", "6g", 0.2409, 0, 0.25], ["Co", "6g", 0.5957, 0, 0.25]], "relaxed_in": "r²SCAN", "starting_structure": "a calculated one from the Open Quantum Materials Database"}, "values": {"magnetic_order": "ferrimagnetic", "kind_of_order_is_decided_in_this_method": false, "net_moment_μB_per_formula_unit": 0.82, "magnetisation_T": 0.085, "site_moments_μB": {"Ti1": 0.24, "Ti2": 0.17, "Co": -0.22}, "spin_polarisation_at_fermi_level_percent": 8, "list_of_orders": [{"order": "no moments", "energy_meV_per_magnetic_atom": -0.1}, {"order": "the ground state's order (spins opposed in all of the Co–Ti1 pairs at 2.52 Å)", "energy_meV_per_magnetic_atom": 0}, {"order": "weak moments (0.1 μB on Ti and 0.1 μB on Co)", "energy_meV_per_magnetic_atom": 0.0}]}, "ground_state": {"method": "r²SCAN", "program": "dft", "energy_above_hull_meV_per_atom": 127}, "notes_on_the_results": {"notes": ["By their coarse meshes of k-points, the list's energies can be several meV off.", "Another structure of this formula, one from OQMD in space group P4/mmm, lies 116 meV per atom below the crystal.", "The magnetic order is undecided, since the lowest states are too close to rank with confidence. One of them has no moments, and the values are for another. Spins are parallel out to 2.48 Å, and opposed in all of the Co–Ti1 pairs at 2.52 Å and in all of the Co–Ti2 pairs at 2.55 Å. DFT often gives a metal weak moments that the real one lacks, so this one's may not be real.", "This is the lowest state found from 51 collinear starts. The list's distances and energies, per Ti or Co atom, are from rougher runs with fewer k-points, on the structure relaxed from parallel spins. With the two compared states relaxed and with the full k-points, none of them lies lower. Some spins of a parallel start turned over by themselves, so there is no relaxed parallel state to compare with."]}}